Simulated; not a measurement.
{"formula": "Ba3GaSb", "space_group": "C2/m", "property": "magnetic moments under pressure", "method": {"name": "r²SCAN+rVV10, from cells of slightly less and more volume with the shape and atoms relaxed, at 0 K", "program": "dft", "known_error": "In our tests of r²SCAN on three strongly magnetic metals, the net moment's fall with pressure was within 12% of the measured one in two of them, but three times too small in YFe₂, and in 29 crystals whose d ln m/d ln V was 1 or more, another meta-GGA found no magnetic order in half, and typically differed by a factor of two in the rest."}, "notes": ["The values leave out spin–orbit coupling."], "caution": "The crystal's structure or ground state is in some doubt; see the notes after the results.", "values": {"log_moment_slope_with_log_volume": 0.71, "hydrostatic_bulk_modulus_GPa": 21.1}, "structure": {"cell": {"a": 18.238, "b": 4.66, "c": 9.651, "beta": 95.49}, "sites": [["Ba", "4i", 0.0482, 0, 0.1669], ["Ba", "4i", 0.2397, 0, 0.8157], ["Ba", "4i", 0.3937, 0, 0.4387], ["Ga", "4i", 0.215, 0, 0.4409], ["Sb", "4i", 0.3934, 0, 0.0785]], "relaxed_in": "r²SCAN+rVV10", "starting_structure": "a calculated one from the Alexandria database"}, "ground_state": {"method": "r²SCAN+rVV10", "program": "dft", "energy_above_hull_meV_per_atom": 88, "magnetic_order": "ferromagnetic", "kind_of_order_is_decided_in_this_method": false}, "notes_on_the_results": {"notes": ["With 2% less and more volume (steps of 0.02 in ln V), and the shape and atoms relaxed, in the same magnetic order, the pressure changes by +0.44 and −0.41 GPa, which is a bulk modulus of 21.1 GPa. Each 1% of volume changes a by 0.33%, b by 0.29% and c by 0.34%, and the angles too.", "The integral of the spin density's size, which is 0.15 μB per atom, changes by −1.36% when squeezed and by +1.48% when stretched, so d ln m/d ln V is 0.71. The net moment changes by −0.005 and +0.005 μB per formula unit.", "The remaining notes are on the crystal's structure and ground state.", "The crystal's relaxation began in space group P-1 with 10 atoms in the primitive cell, and ended within 0.03 Å of the higher symmetry of space group C2/m.", "The magnetic order is undecided, since a rougher run with opposed spins, which are slight within the atomic spheres, ended near or below parallel spins and wasn't followed up. DFT often gives a metal weak moments that the real one lacks, so this one's may not be real."]}, "run_times": {"this_property": ["r²SCAN+rVV10 relaxation in a fixed cell, 9 runs (10 atoms, 264 k-points, spin-polarised): from 76 s (3 steps) to 5.7 min (4 steps) on 16 vCPUs, summing to 27 min."]}}